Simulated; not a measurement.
{"formula": "LaNiGa", "space_group": "P2_1/c", "property": "surface energy and work function", "of": {"face": "(0 0 1)", "termination": "LaGa, with Ni at 0.51 Å beneath it as cut"}, "method": {"name": "r²SCAN on a slab", "program": "dft", "known_error": "In our r²SCAN tests, work functions were 0.2 eV too low on average and up to 0.7 (37 faces of 16 crystals), and five elements' mean surface energies within 21% of measurement; compounds' are untested."}, "notes": ["The slab has no spin, so any moment that Ni would take up at the face is left out.", "The surface stress is rough: in our test on one face of a metal, it went from 0.8 to 1.9 N/m with the mesh and the thickness.", "The cut breaks 20.9 La–Ga (3.30 to 3.45 Å), 10.5 La–Ni (2.71 to 3.32 Å), 5.2 La–La (3.46 to 3.90 Å), 5.2 Ni–Ga (2.39 Å) and 2.6 Ni–Ni (2.58 Å) bonds per nm², for the two new faces together.", "The slab is bare and stoichiometric. A learned potential (PET-OMat) chose its cut and starting positions, from which r²SCAN relaxed it. A reconstruction may have been missed, and no other thickness was tried."], "caution": "The crystal's structure or ground state is in some doubt; see the notes after the results.", "structure": {"cell": {"a": 5.987, "b": 6.379, "c": 7.963, "beta": 124.98}, "sites": [["La", "4e", 0.2043, 0.1395, 0.4104], ["Ni", "4e", 0.3672, 0.6087, 0.3338], ["Ga", "4e", 0.2749, 0.6334, 0.5879]], "relaxed_in": "r²SCAN", "starting_structure": "a calculated one from the Materials Project", "slab": {"atoms": 24, "thickness_A": 13.0, "surface_cell": {"a": 5.99, "b": 6.38, "gamma": 90.0}}}, "values": {"surface_energy_J_per_m2": 1.35, "work_function_eV": 3.23, "tensile_surface_stress_averaged_over_directions_N_per_m": 1.0, "outer_atoms_move_out_from_slab_middle_A": {"Ga": -0.07, "La": -0.11}}, "ground_state": {"method": "r²SCAN", "program": "dft", "energy_above_hull_meV_per_atom": 0, "magnetic_order": "none"}, "notes_on_the_results": {"notes": ["Another cut of this face gives 1.35 J/m².", "The remaining notes are on the crystal's structure and ground state.", "Learned potentials relaxed some other structures of this formula and put them higher, and DFT didn't calculate them, so one may still be lower."]}, "run_times": {"this_property": ["The learned potential PET-OMat, first guess at the structure, which DFT may not use (12 atoms): 11 s on 4 vCPUs (AMD EPYC).", "The learned potential PET-OMat, screening and relaxations of candidate slabs, 3 runs (at most 112 atoms): from 62 s (1 face) to 3.8 min (14 faces) on 16 vCPUs, summing to 5.9 min.", "r²SCAN relaxation in a fixed cell (36 atoms, 30 k-points, cell with vacuum, 6 steps): 75 s on 16 vCPUs (AMD EPYC).", "r²SCAN single point (36 atoms, 63 k-points, cell with vacuum): 2.2 min on 4 vCPUs (Intel Xeon 6975P-C).", "r²SCAN single point (12 atoms, 882 k-points): 43 s on 16 vCPUs (AMD EPYC).", "r²SCAN relaxation in a fixed cell, 3 runs (24 atoms, 42 k-points, cell with vacuum, 5 steps): 40 to 57 s each on 16 vCPUs (AMD EPYC), summing to 2.4 min.", "r²SCAN single point, 5 runs: from 32 s (12 atoms, 900 k-points) to 66 s (24 atoms, 90 k-points, cell with vacuum) on 16 vCPUs (AMD EPYC), summing to 4.2 min.", "Together these used 4.0 vCPU-hours.", "These runs were for 4 cuts of its faces together."]}}